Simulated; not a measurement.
{"formula": "Ta6Rh5Ir", "space_group": "Immm", "property": "plasma frequency and Fermi velocity", "method": {"name": "r²SCAN", "program": "The DFT code and BoltzTraP2 26.3.1", "known_error": "In our tests on 28 metals, its plasma frequencies missed the measured ones by 13% in the median and were mostly too high, most of all in the magnets Fe and FeSn, at 1.7 and 2.6 times the measured."}, "notes": ["The sums over the Fermi surface are at 300 K, without spin–orbit coupling. The plasma frequency is Drude's, unscreened. All electrons are taken to have one mean free path λ, which isn't calculated. Correlations that make electrons heavier are left out."], "caution": "Some of these results are doubtful; see the notes after them.", "values": {"plasma_frequency_eV": 6.67, "rms_fermi_velocity_1e5_m_per_s": 6.17, "resistivity_times_mean_free_path_1e-16_ohm_m2": 7.23, "lowest_plasma_frequency_eV": 6.02, "highest_plasma_frequency_eV": 7.03, "resistivity_times_mean_free_path_along_best_axis_1e-16_ohm_m2": 6.61, "resistivity_times_mean_free_path_along_worst_axis_1e-16_ohm_m2": 8.39}, "structure": {"cell": {"a": 4.041, "b": 7.663, "c": 12.125}, "sites": [["Ta", "4g", 0, 0.2503, 0], ["Ta", "8l", 0, 0.25, 0.3335], ["Rh", "2b", 0, 0.5, 0.5], ["Rh", "4i", 0, 0, 0.1665], ["Rh", "4j", 0.5, 0, 0.3323], ["Ir", "2c", 0.5, 0.5, 0]], "relaxed_in": "r²SCAN", "starting_structure": "a calculated one from the Alexandria database"}, "ground_state": {"method": "r²SCAN", "program": "dft", "energy_above_hull_meV_per_atom": 54, "magnetic_order": "none"}, "notes_on_the_results": {"notes": ["The plasma frequency is 7.03 eV along a, 6.92 along c and 6.02 along b, with a root mean square of 6.67. On their own k-mesh, these sums have 0.70 states per eV and atom at the Fermi level.", "The resistivity times λ is 6.61 × 10⁻¹⁶ Ω m² along a, 6.93 along c and 8.39 along b, with a harmonic mean of 7.23.", "A check of the slopes at some points suggests that the interpolation makes the plasma frequency about 4% too low."]}, "run_times": {"this_property": ["r²SCAN single point with band energies, 24 runs (12 atoms, 288 k-points): from 8 s (bands at 76 k-points) to 1.8 min (bands at 902 k-points) on 16 vCPUs, summing to 17 min.", "BoltzTraP2, band interpolation and Boltzmann transport, 4 runs (12 atoms): from 8 s (11 bands, 76 irreducible k-points) to 21 s (12 bands, 1,272 irreducible k-points) on 4 vCPUs (AMD EPYC), summing to 48 s.", "BoltzTraP2, band interpolation and Boltzmann transport, 2 runs (12 atoms, 12 bands): 71 s (3,312 irreducible k-points) and 5.3 min (9,024 irreducible k-points) on 32 vCPUs (AMD EPYC).", "Together these used 8.0 vCPU-hours."]}}